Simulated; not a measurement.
{"formula": "Tl5MnBr8", "space_group": "C2", "property": "orbital make-up of the electronic states", "method": {"name": "r²SCAN+U+rVV10 (U = 1.7 eV on Mn), with Löwdin's projections of the states", "program": "our DFT code", "known_error": "In our tests on eleven compounds of Cr to Ni, VASP's U, which acts on other orbitals than our DFT code's, gave the d states 1 to 9 points more of the valence edge, in one made the lowest empty state another band's, and moved the d states' centre up by up to 0.4 eV and the anion's p down by up to 0.6 in the five where those were compared, while another choice of orbitals often changes a share by 10 to 60% of itself."}, "notes": ["Our DFT code projects the states on free atoms' orbitals, made orthogonal by Löwdin's method, and our own script averages over energy, so counts and shares are approximate.", "A shell's centre is the mean energy of the middle 80% of its filled states, over all its element's atoms, and its marks are the means around their 10% and 90% points. Its count includes its share of the bonds, so a formally empty shell has one too.", "Energies are from the valence-band top, and states are counted down to −12 eV, or −17 for Tl 6s, Tl 6p and Br 4p. A shell may have gaps between its marks, so its centre is a mean and needn't be a level. Weight in a distant band can pull a mark far out, and the centre too.", "The U lowers the filled states of the shell that it acts on and raises the empty ones, so these figures depend on its size.", "The shares of the highest filled and the lowest empty state are means over any states that are degenerate with them. Those within 0.3 eV can differ, since a flatter band nearby can outweigh that state.", "The rest of the states lies in shells that aren't named, such as most elements' outer s, or in no orbital, as between the atoms. Most metals' empty p shells aren't projected on, so their neighbours' counts and shares take in part of that weight.", "These states are calculated without spin–orbit coupling, which would split Br 4p and Tl 6p.", "The remaining notes are on the crystal's structure and ground state.", "In our tests on five chlorides and bromides, the gap in r²SCAN with a U was up to 1.5 eV too narrow.", "r²SCAN+U+rVV10 can choose the wrong magnetic order, or give one to a crystal that really has none."], "caution": "The crystal's structure or ground state is in some doubt; see the notes after the results.", "values": {"filled_shells": {"Tl 6s": {"electrons_per_atom": 1.9, "centre_eV": -3.7, "lower_mark_eV": -5.4, "upper_mark_eV": -0.5}, "Tl 6p": {"electrons_per_atom": 0.9, "centre_eV": null, "lower_mark_eV": null, "upper_mark_eV": -1.1}, "Mn 3d": {"electrons_per_atom": 5.2, "centre_eV": -3.47, "lower_mark_eV": -4.1, "upper_mark_eV": -1.4}, "Br 4p": {"electrons_per_atom": 5.4, "centre_eV": -1.84, "lower_mark_eV": -3.9, "upper_mark_eV": -0.6}}, "shares_within_0.3_eV_of_the_valence_band_top_percent": {"Br 4p": 71, "Tl 6s": 23, "Mn 3d": 3, "Tl 6p": 2, "the rest": 1}, "shares_within_0.3_eV_of_the_conduction_band_bottom_percent": {"Br 4p": 54, "Tl 6s": 38, "Tl 6p": 4, "Mn 3d": 1, "the rest": 4}, "shares_of_the_highest_filled_state_percent": {"Br 4p": 71, "Tl 6s": 22, "Mn 3d": 4, "Tl 6p": 1, "the rest": 1}, "shares_of_the_lowest_empty_state_percent": {"Br 4p": 52, "Tl 6s": 37, "Tl 6p": 6, "Mn 3d": 1, "the rest": 4}}, "structure": {"cell": {"a": 12.767, "b": 10.305, "c": 13.576, "beta": 91.14}, "sites": [["Tl", "2a", 0, 0, 0], ["Tl", "2b", 0, 0.4687, 0.5], ["Tl", "4c", 0.0693, 0.8001, 0.3132], ["Tl", "4c", 0.0795, 0.3276, 0.8199], ["Tl", "4c", 0.1692, 0.5372, 0.0403], ["Tl", "4c", 0.1791, 0.0642, 0.5574], ["Mn", "4c", 0.2312, 0.2236, 0.2695], ["Br", "4c", 0.0707, 0.1168, 0.3484], ["Br", "4c", 0.1079, 0.6398, 0.8229], ["Br", "4c", 0.1166, 0.002, 0.8371], ["Br", "4c", 0.1345, 0.2053, 0.0748], ["Br", "4c", 0.1408, 0.4538, 0.2847], ["Br", "4c", 0.1487, 0.7341, 0.5684], ["Br", "4c", 0.1527, 0.8429, 0.0911], ["Br", "4c", 0.1901, 0.3606, 0.6286]], "relaxed_in": "r²SCAN+U+rVV10 (U = 1.7 eV on Mn)", "starting_structure": "a calculated one from the Alexandria database"}, "ground_state": {"method": "r²SCAN+U+rVV10", "program": "our DFT code", "energy_above_hull_meV_per_atom": 49, "magnetic_order": "antiferromagnetic", "kind_of_order_is_decided_in_this_method": false}, "notes_on_the_results": {"notes": ["Part of Tl 6p lies far down, among the s bands, which pull its lower mark down to −14.3 eV, and can pull its centre too, which comes out at −4.54 eV, so neither is given as a value.", "The remaining notes are on the crystal's structure and ground state.", "The crystal's relaxation began in space group I-4 with 14 atoms in the primitive cell, and didn't keep that symmetry.", "The magnetic order is undecided, since the lowest states are too close to rank with confidence."]}, "run_times": {"this_property": ["Our DFT code, r²SCAN+U+rVV10 single point with density of states (56 atoms, 3×3×3 k-mesh, 147-point k-mesh for the density of states, spin-polarised): 38 min on 16 vCPUs (Intel Xeon)."]}}